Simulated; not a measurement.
{"reaction": "SiH2(NHMe2) → SiH2 + HNMe2", "what": "Loss of NHMe2 from (dimethylamine)dihydridosilicon as a neutral molecule, in the gas", "ligands": {"NHMe2": "dimethylamine"}, "about": "Each species is calculated as one uncharged molecule in vacuum, in its lowest form found, whatever its form in a real solid, liquid or vapour. Molecules are chosen to fill series, and some have never been made.", "series": ["Loss of NHMe2 from MH2(NHMe2) as a neutral molecule, in the gas", "Loss of L from SiH2L as a neutral molecule, in the gas"], "method": {"program": "The DFT code, in Gaussian basis sets, with all electrons and scalar relativity (X2C).", "structures": "Shapes, conformers and spins were searched with the learned potential OrbMol-v2. The lowest few of each spin were then relaxed in PBE0-D3(BJ), which also gave the harmonic vibrations. That used x2c-TZVPPall on C and H, and the energies' basis on other atoms.", "energies": "Single points on those structures, each with a search for lower electronic states, in x2c-TZVPPall (quadruple zeta from K on) with added diffuse functions, and with no counterpoise correction. Open shells are unrestricted, and so is a singlet where that lowers it. Each species has the spin that is lowest in ωB97M-V, which is the main method. ωB97M(2) is a double hybrid.", "CCSD(T)": "On restricted Hartree–Fock orbitals, in x2c-TZVPPall, plus MP2's change on going to x2c-QZVPPall with added diffuse functions. Hf to Hg instead have cc-pwCVTZ-PP and cc-pwCVQZ-PP, with core potentials. The valence is correlated, with any shells just under it, and the rest is frozen. It isn't extrapolated to a complete basis.", "thermal_terms": "An ideal gas at 1 bar, of rigid rotors with PBE0-D3(BJ)'s unscaled harmonic vibrations. The entropy of modes under about 100 cm⁻¹ is damped by Grimme's formula. Only one conformer counts, so entropies and free energies of floppy molecules are rough. All the methods share these terms, and the spin–orbit shift.", "charges_and_bond_orders": "Intrinsic charges and spin populations come from the DFT code's own form of intrinsic atomic orbitals, and bond orders are Wiberg–Mayer indices in similar orbitals.", "spin_orbit_coupling": "Only degenerate radicals' first-order lowering is counted, from their PBE0 orbitals, or for a free atom from the DFT code's built-in PBE atom."}, "check_against_measurements": "This reaction counts as unchecked, as the check had too few cases like it. On 25 measured binding enthalpies of neutral ligands (mostly CO on transition metals, and amines and ethers on group 13), ωB97M-V is off by a mean of 13 kJ/mol (12%), and misses the marks that were set beforehand.", "check_of_the_search": "Of 139 random reactions that were searched again, with 2.5 times the effort and other random starts, 0 of 263 species and 2 of 32 saddles came out over 4 kJ/mol lower. The largest fall in a barrier was 41 kJ/mol (13%). The reaction enthalpies moved by a mean of 0.1 kJ/mol (0.04%). That leaves out 1 whose repeat hadn't ended.", "products_less_reactants": {"enthalpy_at_298_K_kJ_per_mol": {"ωB97M-V": 140.5, "PBE0-D3(BJ)": 152.0, "r²SCAN-D4": 152.7, "ωB97M(2)": 143.7, "CCSD(T)": 139.8}, "agreement": "The 5 values agree on its sign. They span 13 kJ/mol, or 9% of ωB97M-V's.", "its_parts_kJ_per_mol": {"ωB97M-V electronic energy": 154.1, "spin–orbit shift": 0.0, "PBE0-D3(BJ) zero-point energy": -18.3, "heating to 298 K": 4.7}, "PBE0-D3(BJ)_entropy_at_298_K_J_per_mol_K": 157, "ωB97M-V_Gibbs_energy_at_1_bar_kJ_per_mol": {"298 K": 94, "500 K": 62, "700 K": 31}, "D3(BJ)_dispersion's_part_of_PBE0's_value_kJ_per_mol": 11.1}, "the_broken_bond_in_PBE0-D3(BJ)": {"ligand": "NHMe2", "distances_Å": {"Si–N": 2.006}, "bond_order": 0.56, "relaxed_force_constant_N_per_m": 133, "ligand's_intrinsic_charge_e": 0.33, "ligand's_Bader_charge_e": 0.02, "electronic_energy_to_part_the_unrelaxed_fragments_kJ_per_mol": 168, "their_relaxation_afterwards_kJ_per_mol": {"the rest": 0, "the ligand": -3}}, "ceilings_on_the_rate": {"method": "A rough ceiling, as no path was searched: the equilibrium constant, times the rate at which the two products would rejoin if every collision of hard spheres 5 Å across did so, and at most kT/h. A barrier to rejoining, a change of spin or the need to line up makes the real rate lower, perhaps by powers of ten. It's the forward rate alone, in the high-pressure limit, so a small molecule at a reactor's pressure can be far slower, and a surface far faster. The rates aren't checked against measurements, and an error of 10 kJ/mol changes one 8-fold at 300 °C. The methods share their entropies, whose error can be tenfold too, and isn't in the spread.", "200 °C": {"log10_of_the_rate_per_s": {"ωB97M-V": 2.7, "PBE0-D3(BJ)": 1.4, "r²SCAN-D4": 1.3, "ωB97M(2)": 2.3, "CCSD(T)": 2.7}, "spread_across_methods_in_powers_of_ten": 1.4, "in_ωB97M-V": {"set_by": "the products' parting", "ΔH_kJ_per_mol": 140, "log10_of_the_prefactor_of_exp(−ΔH/RT)_per_s": 18.1}}, "300 °C": {"log10_of_the_rate_per_s": {"ωB97M-V": 5.3, "PBE0-D3(BJ)": 4.3, "r²SCAN-D4": 4.2, "ωB97M(2)": 5.0, "CCSD(T)": 5.4}, "spread_across_methods_in_powers_of_ten": 1.2, "in_ωB97M-V": {"set_by": "the products' parting", "ΔH_kJ_per_mol": 139, "log10_of_the_prefactor_of_exp(−ΔH/RT)_per_s": 18.0}}, "400 °C": {"log10_of_the_rate_per_s": {"ωB97M-V": 7.2, "PBE0-D3(BJ)": 6.3, "r²SCAN-D4": 6.2, "ωB97M(2)": 6.9, "CCSD(T)": 7.2}, "spread_across_methods_in_powers_of_ten": 1.0, "in_ωB97M-V": {"set_by": "the products' parting", "ΔH_kJ_per_mol": 138, "log10_of_the_prefactor_of_exp(−ΔH/RT)_per_s": 17.8}}}, "species": [{"species": "SiH2(NHMe2)", "name": "(dimethylamine)dihydridosilicon", "formula": "C2H9NSi", "spin": "singlet", "starts_relaxed": {"by the learned potential": 40, "by DFT, until clearly higher": 2}, "in_PBE0-D3(BJ)": {"bonds_to_the_centre": [{"ligand": "H", "count": 2, "distances_Å": {"Si–H": 1.531}, "bond_order": 0.96, "relaxed_force_constant_N_per_m": 224, "ligand's_intrinsic_charge_e": -0.16}, {"ligand": "NHMe2", "count": 1, "distances_Å": {"Si–N": 2.006}, "bond_order": 0.56, "relaxed_force_constant_N_per_m": 133, "ligand's_intrinsic_charge_e": 0.33}], "angles_degrees": {"H–Si–H": [94], "H–Si–N": [89]}, "centre's_charge_e": {"intrinsic": -0.01, "Bader": 1.38}, "dipole_moment_D": 5.3, "highest_filled_level_eV": -5.22, "orbital_gap_eV": 4.6, "zero_point_energy_kJ_per_mol": 291.8, "entropy_at_298_K_J_per_mol_K": 322, "strongest_harmonic_infrared_bands_[cm⁻¹,km/mol]": [[763, 150], [952, 60], [1984, 572], [3050, 65], [3553, 36]], "atoms_Å": "Si 0.000 0.000 0.000; H 0.126 -0.791 1.304; H -0.911 -1.041 -0.656; C 1.681 -0.859 -2.162; N 1.582 -1.009 -0.708; C 2.809 -0.587 -0.029; H 2.547 -1.395 -2.557; H 0.769 -1.237 -2.621; H 1.770 0.203 -2.391; H 1.395 -1.980 -0.485; H 2.705 -0.770 1.039; H 2.937 0.484 -0.186; H 3.680 -1.122 -0.416"}}, {"species": "SiH2", "name": "silylene", "formula": "H2Si", "spin": "singlet", "spins_tried": ["singlet", "triplet"], "starts_relaxed": {"by the learned potential": 14, "by DFT, until clearly higher": 6}, "in_PBE0-D3(BJ)": {"bonds_to_the_centre": [{"ligand": "H", "count": 2, "distances_Å": {"Si–H": 1.525}, "bond_order": 0.98, "relaxed_force_constant_N_per_m": 239, "ligand's_intrinsic_charge_e": -0.12}], "angles_degrees": {"H–Si–H": [91]}, "centre's_charge_e": {"intrinsic": 0.23, "Bader": 1.36}, "dipole_moment_D": 0.16, "highest_filled_level_eV": -6.89, "orbital_gap_eV": 3.77, "zero_point_energy_kJ_per_mol": 30.5, "entropy_at_298_K_J_per_mol_K": 208, "strongest_harmonic_infrared_bands_[cm⁻¹,km/mol]": [[1009, 74], [2042, 479]], "atoms_Å": "Si 0.000 0.000 0.000; H -1.239 -0.856 0.246; H 0.580 -1.053 -0.939"}}, {"species": "HNMe2", "name": "dimethylamine", "formula": "C2H7N", "smiles": "CNC", "spin": "singlet"}], "run_times": ["search over shapes, conformers and spins, with the learned potential OrbMol-v2, 3 runs (3 to 13 atoms): 11 to 33 s each on 4 vCPUs (AMD EPYC).", "PBE0-D3(BJ) relaxations and vibrations, in the DFT code, 3 runs (3 to 13 atoms): 17 to 67 s each on 4 vCPUs (AMD EPYC, Intel Xeon).", "single points in four functionals, with PBE0's charges and bond orders, in the DFT code, 3 runs (3 to 13 atoms): 11 to 95 s each on 4 vCPUs (AMD EPYC).", "CCSD(T) in a triple-zeta basis, and MP2 in a quadruple-zeta one, in the DFT code (13 atoms): 29 s on 16 vCPUs (AMD EPYC).", "CCSD(T) in a triple-zeta basis, and MP2 in a quadruple-zeta one, in the DFT code (3 atoms): 5 s on 4 vCPUs (AMD EPYC).", "CCSD(T) in a triple-zeta basis, and MP2 in a quadruple-zeta one, in the DFT code (10 atoms): 11 s on 8 vCPUs (AMD EPYC).", "PBE0-D3(BJ) single points of the two unrelaxed fragments, in the DFT code (3 atoms): 9 s on 4 vCPUs (AMD EPYC)."]}